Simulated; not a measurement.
{"subject": "Diffusion of one Cu adatom on α-cristobalite SiO₂(101) with 4.9 Si–CH₃ per nm²", "series": ["Adatoms on α-cristobalite SiO₂(101) with 4.9 Si–CH₃ per nm², in which the adatom changes"], "substrate": "The cell has C₈H₃₂O₅₆Si₃₂ and one adatom, in 12.86 × 12.86 Å at 99°, and is 24.8 Å high. The slab was cut from the bulk crystal, with two sheets of tetrahedra. Its lowest layers are held at the bulk's places, and their cut bonds are capped with H. Its top was annealed with the learned potential PET-MAD-S 1.6, and r²SCAN+rVV10 then chose among several forms. Its lattice constants are r²SCAN+rVV10's. The clean slab was relaxed in each semilocal method, also from one random shake, which found nothing lower by over 0.02 eV.", "method": {"r²SCAN+rVV10": "Plane-wave PAW in the DFT code, with a cutoff of 570 eV (the middle of a smooth one), 2 × 2 k-points centred on Γ, Gaussian smearing of 0.01 eV extrapolated to zero, and a dipole correction. Spin is collinear, with a free moment. Each site and saddle is converged to 0.03 eV/Å on DFT's own forces, and each saddle's DFT curvature along its path is negative or nearly zero, unless a doubt says otherwise. Forces had an SCF tolerance of 1e-6 eV an atom, which is looser than the default. Each energy had the default, and the program's search for lower electronic states.", "rev-vdW-DF2": "Converged in the same way in the same cell, with a cutoff of 510 eV. Its points began at r²SCAN+rVV10's, and it had no search of its own for other sites or paths.", "PBEsol": "Converged in the same way in the same cell, with a cutoff of 510 eV. Its points began at r²SCAN+rVV10's, and it had no search of its own for other sites or paths.", "HSE06+D3(BJ)": "Single points on r²SCAN+rVV10's structures, at 510 eV, with the search for lower electronic states. D3 has its published weights, under which its coefficients can jump along a path, so the barriers are HSE06's without it. Only each route's highest saddle was repeated.", "search": "The learned potential PET-MAD-S v1.6.0, corrected to this case's 485 r²SCAN+rVV10 points, proposed the structures. From 27 unlike places it found 64 sites and traced 72 paths between sites. Exchange with the surface's atoms isn't covered. Those counts may include copies that differ only by a turn of a methyl group. Every energy here is DFT's, but which sites a saddle joins, and the stability of each point in other directions, rest on that corrected potential. Two uncorrected potentials also relaxed starts on and between the surface's caps. DFT tried 4 proposals of theirs, which gave no site under the lowest until then. Routes that stop at a minimum beneath the surface weren't sought.", "left_out": "The energies have no zero-point or thermal part, and no spin–orbit coupling. The cell is neutral, and the surface has no defects but those named."}, "known_errors": ["Against 87 measured barriers on flat faces, mostly of metals, r²SCAN+rVV10's median error is 26% (0.08 eV), more often too high than too low, which misses our mark of 20%. Between cases that share an adatom or a substrate and differ by over 0.1 eV, it has the right order in 169 of 186 pairs, with a mean error of 47% of the mean difference. The measurements have errors too, and those of different laboratories sometimes differ severalfold. Only 9 of them aren't on metals (Ge(001), Si(001), TiO2(110), graphene), and there the median error is 31% (0.09 eV), or 26% in PBEsol.", "Against 26 measured adsorption energies of metal atoms, nearly all on metals, r²SCAN+rVV10's median error is 26% (0.53 eV; always guessing the measured median gives 15%), and it binds too strongly in 21. That misses our mark of 10%.", "A harder search from other starts, begun on another potential, was made for 19 random cases of this sort (4 slower ones, on the less symmetric faces above all, had not ended, and may do worse). It changed 1 of 18 barriers by over 0.03 eV (+0.12 eV), and 3 more had a value in only one of the searches. Rearranged structures are only met by chance, and it met one over 0.1 eV below the usual search's lowest in 4 of those cases. In one its lowest site was 0.1 eV (3%) lower.", "Thicker or wider slabs of this sort weren't tried with an adatom."], "meanings": "An adsorption energy is from the clean slab and the free atom, and is negative where the atom binds. A barrier for hopping is the highest saddle on the lowest route that was found from the adatom's lowest site to a copy of it, less that site's energy. A structure counts as rearranged, and not as a site, if an atom of the slab has left its place, or if the adatom lies over 2 Å below where it would touch the slab from above (by covalent radii). The capping C isn't counted in that height, so a site may lie between the caps or under them. At a site no such C has come off the slab. Hydrogen isn't counted in that height, and at a site the hydrogens may have turned, and one may have left its atom, by up to 4.2 Å.", "doubts": ["Some of these results are doubtful; see the notes after them."], "energies_eV": {"adsorption energy": {"r²SCAN+rVV10": -0.486, "rev-vdW-DF2": -0.258, "PBEsol": -0.354, "HSE06+D3(BJ)": -0.229}, "adsorption energy in a structure with a surface bond to H opened": {"r²SCAN+rVV10": -0.462, "rev-vdW-DF2": -0.042, "PBEsol": -0.37}}, "not_found": ["r²SCAN+rVV10 has no barrier for hopping in the easiest direction, as its search ended with no route whose site and highest saddle it had both matched to converged ones."], "agreement_between_methods": ["The adsorption energy spans 0.257 eV among these 4 methods, or 77% of their mean size.", "The adsorption energy in a structure with a surface bond to H opened spans 0.420 eV among these 3 methods, or 144% of their mean size.", "They agree on the sign of each energy that more than one of them gives."], "sites_and_saddles_in_r²SCAN+rVV10": {"lowest site": {"nearest_neighbours_A": "1 O at 2.09, 1 H at 2.69, 1 H at 2.81, 1 H at 2.82, 1 H at 3.07, 1 Si at 3.07", "height_over_the_clean_slab's_outermost_atom_A": -0.46, "most_displaced_atom_of_the_slab_but_any_H_that_keeps_its_bond": "O, by 0.12 Å", "adatom's_Bader_charge_e": 0.03, "adatom's_Hirshfeld_moment_muB": 0.76, "cell's_moment_muB": 1.0, "highest_filled_and_lowest_empty_level_at_the_sampled_k_points_from_the_vacuum_eV": {"r²SCAN+rVV10": [-3.97, -2.45], "HSE06+D3(BJ)": [-3.9, -2.04]}, "atoms_around_the_adatom_A": "Cu 0.00 0.00 0.00; O -0.43 -0.68 -1.93; H -0.43 2.65 -0.04; H 2.62 0.90 -0.50; H -2.23 -1.68 0.44; H -1.02 -2.89 0.03; Si 0.56 0.05 -3.02; C -1.95 -2.43 -0.30; Si -1.74 -1.69 -1.97; O 0.70 1.60 -2.61; H 3.43 -0.58 -0.02; C 3.49 0.28 -0.69; C -0.30 3.51 -0.71; O 2.00 -0.65 -2.95; Si -0.24 2.93 -2.46; O -3.03 -0.82 -2.41; H 0.60 4.04 -0.41"}, "structure with a surface bond to H opened": {"found": "Apart from the search, by a relaxation that began with the atom inside such a bond. Here one C–H bond has gone from 1.09 to 2.77 Å, with that H 1.49 Å from the adatom. Any other method relaxed this structure.", "nearest_neighbours_A": "1 H at 1.49, 1 C at 1.98, 1 O at 2.17", "height_over_the_clean_slab's_outermost_atom_A": -0.89, "most_displaced_atom_of_the_slab_but_any_H_that_keeps_its_bond": "H, by 1.96 Å, with its neighbours 1 Cu at 1.49 Å", "adatom's_Hirshfeld_moment_muB": 0.46, "atoms_around_the_adatom_A": "Cu 0.00 0.00 0.00; H 0.60 0.47 1.28; C -1.91 0.53 0.11; O 0.41 -1.02 -1.87; H -2.01 1.20 0.96; H -2.51 -0.36 0.26; H 1.57 -1.92 0.93; Si -1.97 1.32 -1.52; O -0.73 2.38 -1.55; H -1.35 -2.68 0.16; Si 1.79 -1.89 -1.53; C 1.67 -2.66 0.13; O -1.75 0.19 -2.70; Si -0.78 -1.05 -3.03; H 0.84 -3.36 0.20; O 3.03 -0.86 -1.53; O 1.74 2.32 -2.50; H 2.98 2.42 0.41; C -2.24 -3.18 -0.20; H -3.09 -2.52 -0.03; Si 0.30 3.05 -2.59; O -1.55 -2.45 -2.92; H 2.59 -3.22 0.31"}}, "clean_surface": {"band_edges_on_a_Γ_centred_2x2_mesh_from_the_vacuum_eV": {"r²SCAN+rVV10": [-7.33, -0.64], "HSE06+D3(BJ)": [-8.13, -0.72]}, "the_same_at_the_k_points_of_the_adatom's_runs,_which_can_miss_the_edges": {"r²SCAN+rVV10": [-7.33, -0.64], "HSE06+D3(BJ)": [-8.13, -0.72]}}, "free_atom": {"moment_muB": {"r²SCAN+rVV10": 1.0, "rev-vdW-DF2": 1.0, "PBEsol": 1.0, "HSE06+D3(BJ)": 1.0}}, "notes_on_the_results": {"doubts": ["The search's lowest site opens no bond of the surface's caps. A separate start, with the atom inside one of the surface's bonds to H, ended with one C–H bond open, 0.02 eV higher in r²SCAN+rVV10. That is only a local minimum, and other such structures, which can be far lower, weren't sought.", "The search in r²SCAN+rVV10 stopped at its limit of paths or time, with rival routes untraced, so a barrier may be too high."]}, "run_times": ["r²SCAN+rVV10 relaxation of a clean slab (128 atoms): 267 s on 16 vCPUs (Intel Xeon).", "search for sites and paths on the learned potential PET-MAD-S v1.6.0 (129 atoms): 5,800 s on 16 vCPUs (AMD EPYC).", "r²SCAN+rVV10 single points that steer the search in the DFT code, 82 runs (129 atoms): 86 to 713 s each on 16 vCPUs (AMD EPYC, AMD EPYC 9755, Intel Xeon, Intel Xeon 6975P-C, Intel Xeon Platinum 8488C).", "search for sites and paths on the learned potential PET-MAD-S v1.6.0, corrected to the DFT points so far, 12 runs (129 atoms): 6,600 to 12,379 s each on 16 vCPUs (AMD EPYC, Intel Xeon).", "r²SCAN+rVV10 points that settle a minimum, and its search for lower states, in the DFT code, 11 runs (129 atoms): 661 to 3,035 s each on 16 vCPUs (AMD EPYC, Intel Xeon, Intel Xeon 6975P-C).", "r²SCAN+rVV10 points that settle a saddle, and its search for lower states, in the DFT code, 17 runs (129 atoms): 259 to 3,991 s each on 16 vCPUs (AMD EPYC, Intel Xeon, Intel Xeon 6975P-C, Intel Xeon Platinum 8488C).", "search for sites between the caps, on the learned potential PET-MAD-S v1.6.0 (129 atoms): 338 s on 16 vCPUs (AMD EPYC).", "search for sites between the caps, on the learned potential PET-OMat-S v1.0.0 (129 atoms): 356 s on 16 vCPUs (AMD EPYC).", "r²SCAN+rVV10 single points that steer the search in the DFT code, 16 runs (129 atoms): 14 to 24 s each on one H100.", "r²SCAN+rVV10 points that settle a minimum, and its search for lower states, in the DFT code, 7 runs (129 atoms): 58 to 141 s each on one H100.", "r²SCAN+rVV10 points that settle a saddle, and its search for lower states, in the DFT code, 11 runs (129 atoms): 33 to 79 s each on one H100.", "r²SCAN+rVV10 single point of a clean slab, with the search for lower states, in the DFT code (128 atoms): 284 s on 16 vCPUs (Intel Xeon).", "r²SCAN+rVV10 states of a free atom in the DFT code (1 atoms): 40 s on 8 vCPUs (AMD EPYC).", "r²SCAN+rVV10 single point of a clean slab, for its band edges, in the DFT code (128 atoms): 7 s on one H200.", "rev-vdW-DF2 relaxation of a clean slab, 2 runs (128 atoms): 13 to 22 s each on one H100.", "rev-vdW-DF2 points that settle a minimum, and its search for lower states, in the DFT code, 2 runs (129 atoms): 47 to 72 s each on one H100.", "PBEsol relaxation of a clean slab, 2 runs (128 atoms): 12 to 17 s each on one H100.", "PBEsol points that settle a minimum, and its search for lower states, in the DFT code, 2 runs (129 atoms): 41 to 57 s each on one H100.", "rev-vdW-DF2 single point of a clean slab, with the search for lower states, in the DFT code (128 atoms): 14 s on one H100.", "rev-vdW-DF2 states of a free atom in the DFT code (1 atoms): 20 s on 8 vCPUs (AMD EPYC).", "PBEsol single point of a clean slab, with the search for lower states, in the DFT code (128 atoms): 16 s on one H100.", "PBEsol states of a free atom in the DFT code (1 atoms): 11 s on 8 vCPUs (AMD EPYC).", "HSE06+D3(BJ) single point of a clean slab, with the search for lower states, in the DFT code (128 atoms): 41 s on one H100.", "HSE06+D3(BJ) states of a free atom in the DFT code (1 atoms): 29 s on 8 vCPUs (AMD EPYC).", "HSE06+D3(BJ) single point of a clean slab, for its band edges, in the DFT code (128 atoms): 12 s on one H100.", "HSE06+D3(BJ) single points, with the search for lower states, in the DFT code (129 atoms): 45 s on one H100."]}